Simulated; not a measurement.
{"material": "ZrMo₂ on GaN(0001)", "family": "contacts to nitride semiconductors", "design": {"semiconductor": "GaN", "face": "(0001)", "contact": "ZrMo2"}, "name": "ZrMo₂ on GaN(0001)", "semiconductor": "GaN", "semiconductor_face": "(0001)", "contact": "ZrMo2", "contact_structure": "relaxed from COD 1522745", "contact_space_group": "Fd-3m", "spin": "none, so any magnetic order is left out", "terminating_element": null, "segregated_element": null, "method": "Periodic cells of alternating semiconductor and contact, each with two interfaces and its own orientation of the contact, which takes the strain. The learned potential PET-MAD chose each cell's endings and arrangement. Our DFT code then relaxed all but the semiconductor's middle in r²SCAN (PAW, 480 eV). A barrier joins r²SCAN's Fermi level to the bulk's HSE06 band edges through the electrostatic potential in that middle, with spin–orbit coupling in the valence edge. It is the named face's, and the interface energy is the mean of that face's and the opposite one's. The interface energy is against the bulk semiconductor and the strained contact, whose strain energy is the learned potential's, at the chemical potentials given, which are in the middle of any range that is left free, and against the pure element for any added atoms. That with no reservoir has each cell at the potentials that favour it least, of those that the two crystals allow. A relaxation has settled once its forces are under 0.12 eV/Å and the next step promises under 0.03 eV, or once they are under 0.35 eV/Å and two steps have gained under 0.03 eV.", "check_against_measurements": {"summary": "This method failed its comparison with measurements on such contacts. Against published electron barriers of 13 contacts on GaN and AlN, it was 1.16 eV off (root mean square), though studies of n-type and p-type layers differ by more than that among themselves. Within one study, the difference between two contacts was 1.00 eV off, which is worse than the 0.42 eV of predicting none. AlGaN₂, BN, most compounds and interface energies are unchecked. That comparison came before the search was made to favour stoichiometric faces, and a rerun of most of its cases was still worse than predicting none. The calculated gaps of GaN and AlN are 3.15 and 5.61 eV, against a measured 3.43 (Liu et al., MRS Proceedings) and 6.02 (Physical Review B 82, 075208, 2010). So these values are this method's, and aren't known to be a real contact's.", "properties": {}}, "notes": ["on this polar face the barrier is rough, as the potential's slope in the semiconductor's middle is followed in a straight line to the face", "every interface is clean and at 0 K; the search lets the outer 3 to 4 Å of each crystal mix, which for a reactive metal can take up most or all of the contact, as that may be only 11 Å thick", "the search is short and can miss the lowest arrangement, and the barriers have no image lowering or band bending", "the k-mesh is shifted to leave out the zone's centre, so states at a band's very edge aren't sampled; a negative barrier means that the Fermi level lies in the band, and its size is rough", "VASP supplied the band edges' small steps from the k-mesh to the true extrema, and the spin–orbit shift", "in choosing the cells, any more or less N than a stoichiometric face has was priced at whichever end of the semiconductor's range of chemical potentials favours it least", "the search could add or remove outer atoms, so the element that meets the contact needn't be the one that usually ends this face"], "caution": "Some of these results are doubtful; see the notes after them.", "electron_barrier_eV": 2.04, "hole_barrier_eV": 1.11, "hse06_band_gap_eV": 3.15, "interface_energy_J_per_m2": -1.33, "interface_energy_with_no_reservoir_J_per_m2": -0.52, "values_are": "means over the cells", "cells_without_a_result": 0, "barrier_standard_error_eV": 0.27, "barrier_standard_error_is": "from the 0.27 eV by which such a contact's cells usually scatter", "chemical_potentials_against_the_elements_eV": {"Ga": -0.65, "N": -0.65, "Zr": -0.2, "Mo": -0.1}, "cells": [{"contact_face": "(111)", "contact_strains_percent": [2.9, 2.9], "area_angstrom2": 26.4, "formula": "Ga23Mo13N26Zr10", "electron_barrier_eV": 2.04, "hole_barrier_eV": 1.11, "interface_energy_J_per_m2": -1.33, "rough_electron_barrier_at_the_opposite_face_eV": 1.18, "depth_of_the_deepest_atom_whose_bonding_differs_from_the_bulks_angstrom": 5.2, "k_mesh": [6, 6, 1], "largest_force_eV_per_angstrom": 0.078, "relaxation_settled": true, "thickest_mixed_layer_angstrom": 1.7, "contact_atoms": 23, "contact_atoms_over_3.6_angstrom_from_the_semiconductors": 11, "structure_from_the_learned_potential": {"lattice_angstrom": [[0.0, 5.523, 0.0], [-4.783, -2.761, 0.0], [-1.075, 0.101, 37.765]], "species": ["Mo", "Mo", "Mo", "N", "N", "Zr", "Mo", "Zr", "Ga", "Ga", "N", "N", "N", "Ga", "Ga", "Ga", "N", "N", "N", "Ga", "Ga", "Ga", "N", "N", "N", "Ga", "Ga", "Ga", "N", "N", "N", "Ga", "Ga", "Ga", "N", "N", "N", "Ga", "Ga", "Ga", "N", "N", "N", "Ga", "Ga", "Ga", "Ga", "Ga", "Ga", "N", "N", "N", "Zr", "Zr", "N", "N", "N", "Zr", "Mo", "Zr", "Mo", "Mo", "Mo", "Zr", "Mo", "Zr", "Mo", "Mo", "Mo", "Zr", "Mo", "Zr"], "cartesian_positions_angstrom": [[-3.748, -1.921, -14.134], [-1.401, -0.562, -14.121], [-1.349, 2.168, -13.809], [-4.423, -0.895, -12.468], [-1.907, 0.484, -12.435], [-3.93, 1.172, -12.366], [-2.503, 4.057, -11.834], [-0.793, 1.381, -10.826], [-3.32, 2.459, -9.927], [-1.048, 4.227, -9.831], [-0.057, 1.816, -8.244], [-3.186, 1.887, -8.076], [-1.541, 4.576, -8.005], [-3.236, -0.027, -7.594], [0.001, 0.061, -7.397], [-1.557, 2.715, -7.396], [-3.195, -0.002, -5.581], [0.007, 0.012, -5.471], [-1.59, 2.752, -5.471], [0.018, 1.852, -4.854], [-1.607, -0.911, -4.878], [-3.188, 1.822, -4.87], [0.0, 1.841, -2.917], [-1.594, -0.92, -2.917], [-3.188, 1.841, -2.917], [-3.188, 0.0, -2.277], [0.0, 0.0, -2.277], [-1.594, 2.761, -2.277], [-3.188, 0.0, -0.32], [0.0, 0.0, -0.32], [-1.594, 2.761, -0.32], [0.0, 1.841, 0.32], [-1.594, -0.92, 0.32], [-3.188, 1.841, 0.32], [0.0, 1.841, 2.277], [-1.594, -0.92, 2.277], [-3.188, 1.841, 2.277], [-3.188, 0.0, 2.917], [0.0, 0.0, 2.917], [-1.594, 2.761, 2.917], [-3.192, -0.002, 4.881], [-0.004, -0.002, 4.881], [-1.598, 2.759, 4.85], [-0.015, 1.846, 5.546], [-1.598, -0.935, 5.545], [-3.179, 1.847, 5.543], [-1.585, 4.495, 8.049], [-0.083, 1.901, 8.048], [-3.104, 1.887, 8.046], [-4.679, 0.979, 9.008], [-3.3, -1.778, 9.025], [-1.596, 0.792, 9.025], [-4.771, -2.732, 10.415], [-3.156, 0.006, 10.428], [-4.715, -1.022, 11.709], [-3.271, 1.794, 11.727], [-1.655, -0.817, 11.736], [-0.152, 3.58, 12.792], [-3.191, 3.587, 12.903], [-1.67, 0.908, 13.24], [-4.019, 2.287, 15.181], [-4.005, -0.503, 15.201], [-1.645, 3.639, 15.218], [-1.624, 0.89, 16.74], [-0.024, 3.656, 17.299], [-3.214, 3.652, 17.822], [-3.204, 0.884, 19.439], [-0.829, 2.258, 19.439], [-0.821, 5.022, 19.419], [-3.207, 3.63, 21.034], [-1.638, 0.91, 21.591], [-0.031, 3.652, 22.083]]}, "structure_relaxed_in_r2scan": {"lattice_angstrom": [[0.0, 5.523, 0.0], [-4.783, -2.761, 0.0], [-1.175, 0.062, 37.841]], "species": ["Mo", "Mo", "Mo", "N", "N", "Zr", "Mo", "Zr", "Ga", "Ga", "N", "N", "N", "Ga", "Ga", "Ga", "N", "N", "N", "Ga", "Ga", "Ga", "N", "N", "N", "Ga", "Ga", "Ga", "N", "N", "N", "Ga", "Ga", "Ga", "N", "N", "N", "Ga", "Ga", "Ga", "N", "N", "N", "Ga", "Ga", "Ga", "Ga", "Ga", "Ga", "N", "N", "N", "Zr", "Zr", "N", "N", "N", "Zr", "Mo", "Zr", "Mo", "Mo", "Mo", "Zr", "Mo", "Zr", "Mo", "Mo", "Mo", "Zr", "Mo", "Zr"], "cartesian_positions_angstrom": [[-3.622, -1.889, -14.222], [-1.272, -0.534, -14.219], [-1.239, 2.213, -13.849], [-4.273, -0.889, -12.527], [-1.734, 0.46, -12.505], [-3.758, 1.168, -12.515], [-2.376, 4.085, -11.858], [-0.676, 1.429, -10.867], [-3.304, 2.362, -9.987], [-1.209, 4.352, -9.769], [-0.09, 1.816, -8.254], [-3.232, 1.879, -8.106], [-1.587, 4.57, -7.944], [-3.279, -0.022, -7.578], [-0.02, 0.066, -7.402], [-1.596, 2.696, -7.403], [-3.223, -0.001, -5.571], [-0.013, 0.01, -5.472], [-1.612, 2.742, -5.474], [-0.004, 1.848, -4.85], [-1.627, -0.917, -4.884], [-3.209, 1.821, -4.864], [0.0, 1.841, -2.917], [-1.594, -0.92, -2.917], [-3.188, 1.841, -2.917], [-3.188, 0.0, -2.277], [0.0, 0.0, -2.277], [-1.594, 2.761, -2.277], [-3.188, 0.0, -0.32], [0.0, 0.0, -0.32], [-1.594, 2.761, -0.32], [0.0, 1.841, 0.32], [-1.594, -0.92, 0.32], [-3.188, 1.841, 0.32], [0.0, 1.841, 2.277], [-1.594, -0.92, 2.277], [-3.188, 1.841, 2.277], [-3.188, 0.0, 2.917], [0.0, 0.0, 2.917], [-1.594, 2.761, 2.917], [-3.188, -0.002, 4.874], [0.0, -0.002, 4.873], [-1.593, 2.76, 4.848], [-0.01, 1.843, 5.539], [-1.595, -0.934, 5.538], [-3.177, 1.846, 5.537], [-1.583, 4.505, 8.024], [-0.072, 1.892, 8.026], [-3.115, 1.875, 8.024], [-4.679, 0.974, 8.99], [-3.292, -1.786, 9.018], [-1.593, 0.792, 9.008], [-4.771, -2.737, 10.402], [-3.156, -0.007, 10.413], [-4.714, -1.027, 11.704], [-3.29, 1.762, 11.717], [-1.634, -0.79, 11.744], [-0.16, 3.566, 12.786], [-3.199, 3.562, 12.956], [-1.677, 0.888, 13.228], [-4.021, 2.307, 15.188], [-3.993, -0.471, 15.228], [-1.627, 3.64, 15.252], [-1.614, 0.898, 16.77], [-0.018, 3.666, 17.361], [-3.204, 3.663, 17.853], [-3.198, 0.899, 19.452], [-0.815, 2.274, 19.467], [-0.807, 5.039, 19.443], [-3.193, 3.651, 21.056], [-1.628, 0.935, 21.566], [-0.015, 3.675, 22.081]]}}], "notes_on_the_results": {"notes": ["in cell 1 one or more of the contact's atoms have at least four N neighbours, as in their nitride, which the mixed layer's thickness can miss; the barrier is that of this reacted interface", "in cell 1 the two interfaces together hold much more N than the semiconductor's formula gives, as the search could add and remove atoms; a real contact with less N to draw on could have another barrier", "in its cell the two crystals have mixed, so the interface isn't abrupt: the barrier there is that of the mixed layer found, and not of the contact's own crystal and face, and the interface energy includes the heat of that reaction, as far as this thin cell and short search let it go", "the search could add or remove atoms at the chemical potentials given, as if from a reservoir, and the interface energy includes what that gained; had the two crystals been their only source, with pure elements left over, the same cells would give −0.52 J/m², or less if those elements reacted in turn"]}, "run_times": ["structure search with the learned potential PET-MAD (72 atoms): 350 s on 16 vCPUs (AMD EPYC).", "r²SCAN relaxation in our DFT code (72 atoms): 99 s on 16 vCPUs (AMD EPYC).", "r²SCAN single point in our DFT code (72 atoms): 368 s on 16 vCPUs (Intel Xeon)."]}